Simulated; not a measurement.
{"formula": "CaLaMg14", "space_group": "P-6m2", "property": "optical response and colour of a metal", "method": {"name": "r²SCAN", "program": "dft", "known_error": "In our tests on 21 metals, its reflectance near 633 nm missed the measured one by 4 percentage points in the median, but by 19 to 28 in copper, TiN and AuAl₂, and in an earlier test by 38 in VN."}, "notes": ["The spectrum is that of independent particles, without local fields or spin–orbit coupling. The free electrons' damping isn't calculated, but taken as 0.1 eV. The transitions between bands are smeared by 0.1 eV, and their lifetimes, which would smooth peaks and dips, are left out.", "A reflectance is a flat surface's at normal incidence, and the colour is that of its mirror reflection in daylight. They and ε are means over polarisations. The film is free-standing and has that mean ε, and the sunlight is AM1.5G. The sphere is far smaller than the wavelength, and a value for a range is a mean over photon energy.", "r²SCAN misplaces the f levels of La, so the transitions from or to them are unreliable.", "The lowest plasmon is taken as the first energy at which ε₁ rises through zero with an ε₂ under 2, or under 5 if that zero is sharp. The strongest peak of energy loss can lie far higher. Over 8 eV ε₁ often grazes zero, so the plasmon can be many eV wide, and another zero could have counted. Its energy hasn't been tested against measurement."], "caution": "The crystal's structure or ground state is in some doubt; see the notes after the results.", "structure": {"cell": {"a": 6.688, "c": 10.405}, "sites": [["Ca", "1a", 0, 0, 0], ["La", "1b", 0, 0, 0.5], ["Mg", "2h", "1/3", "2/3", 0.2553], ["Mg", "3j", 0.5031, 0.4969, 0], ["Mg", "3k", 0.5074, 0.4926, 0.5], ["Mg", "6n", 0.8272, 0.1728, 0.2484]], "relaxed_in": "r²SCAN", "starting_structure": "a calculated one from the Alexandria database"}, "values": {"unscreened_plasma_energy_of_free_electrons_eV": 3.2, "least_unscreened_plasma_energy_over_polarisations_eV": 2.32, "polarisation_of_plasmon_and_onset": "across c", "lowest_plasmon_eV": 10.66, "interband_onset_eV": null, "reflectance_percent": {"450 nm": 82, "550 nm": 83, "633 nm": 84, "650 nm": 84}, "permittivity_at_633_nm": {"ε1": -24, "ε2": 12}, "interband_ε2": {"0.5 eV": 190, "0.75 eV": 111, "1 eV": 60, "1.25 eV": 43, "1.5 eV": 29, "2 eV": 11, "3 eV": 4.0, "5 eV": 1.8}, "plasmonic_quality_−ε1/ε2_at_633_nm": 1.9, "colour_CIELAB": {"L*": 93, "a*": 0, "b*": 1, "C*": 1}, "sunlight_absorbed_by_an_opaque_piece_percent": 18, "daylight_through_a_10_nm_film_percent": 28, "width_of_hyperbolic_range_eV": 0.0, "absorption_of_a_small_sphere_in_water_um2_per_um3": {"400 to 700 nm": 13, "700 to 1350 nm": 2.0}, "mean_interband_ε2_from_800_to_2500_nm": 78}, "ground_state": {"method": "r²SCAN", "program": "dft", "energy_above_hull_meV_per_atom": 100, "magnetic_order": "none"}, "notes_on_the_results": {"notes": ["The free electrons' plasma energy is 3.20 eV (3.6 across c and 2.3 along c). The plasmon is given for light polarised across c, where the crystal conducts best. That polarisation's ε₁ first rises through zero at 0.20 eV, but with an ε₂ of 410 that is too damped to count as a plasmon. The lowest zero that is sharp, or has little loss, is the plasmon at 10.66 eV.", "For light polarised across c, the ε₂ of the transitions between bands is already over 1 at 0.3 eV, the lowest energy that is looked at, so no onset is given. A clear window, in which it stays under 1 just above the plasmon, is looked for only where the plasmon lies under 5 eV.", "The absorption of a small sphere of it in water has no strong, clear peak between 0.5 and 5 eV, but rises to 265 μm² per μm³ by 5 eV. The sphere's plasmon needs ε₁ near −3.5 and a small ε₂.", "From 0.3 eV, the lowest energy that is looked at, to 0.51 eV, ε₁ is negative for one polarisation and positive for another. But to count as hyperbolic it has to be larger in size than ε₂ in both, and no such range is 0.05 eV wide. Within that stretch it comes nearest at 0.40 eV, where ε is −45 + 273i across c and 31 + 202i along c.", "The remaining notes are on the crystal's structure and ground state.", "Learned potentials relaxed some other structures of this formula and put them higher, and DFT didn't calculate them, so one may still be lower."]}, "run_times": {"this_property": ["r²SCAN single point with independent-particle optics (16 atoms, 245 k-points, 213 bands, k·p interpolation between the k-points): 5.1 min on 4 vCPUs (Intel Xeon)."]}}